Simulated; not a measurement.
{"formula": "Ac2Fe3CoSi4", "space_group": "P-4m2", "property": "Mössbauer parameters", "of": {"nucleus": "57Fe"}, "method": {"name": "r²SCAN", "program": "dft"}, "notes": ["The parameters are for atoms at rest. Velocities are for the γ ray of 14.41 keV. The splitting has the sign of eQVzz, for the excited level's tabulated quadrupole moment Q of +160 mb (Stone, IAEA, INDC(NDS)-0833, 2021). A site's number counts its element's sites in the structure's order.", "The isomer shift is against α-iron, at room temperature, from the density at the nucleus by a straight line that is fitted to the measured shifts of 37 sites. A negative field opposes the moment. The field's orbital and dipolar parts are left out. It isn't given as a value for a metal that is under two thirds Fe or has a platinum metal, since in our tests it was 8 to 20 T too small in FeNi, FePt and FeRh, so a small one can even have the wrong sign.", "The gradients are those of the magnetic state, whose order, uneven filling of the orbitals or slight distortion can give a site a gradient or an asymmetry that the structure's symmetry forbids.", "The values leave out spin–orbit coupling.", "The remaining notes are on the crystal's structure and ground state.", "r²SCAN puts the magnetic metals Cr, Fe and Co too low in energy beside many of their compounds, so one that has been made can seem unstable, most of all where that element is among its competing phases.", "r²SCAN can give a metal moments that are too large, or that the real one lacks, and can choose the wrong order."], "caution": "The crystal's structure or ground state is in some doubt; see the notes after the results.", "values": {"sites": {"Fe1": {"isomer_shift_mm_per_s": 0.18, "quadrupole_splitting_mm_per_s": -0.24, "Vzz_1e21_V_per_m2": -1.45, "asymmetry": 0.17, "Vzz_axis": "at right angles to c", "contact_hyperfine_field_T": null, "spin_moment_in_atomic_sphere_μB": 2.3}, "Fe2": {"isomer_shift_mm_per_s": 0.19, "quadrupole_splitting_mm_per_s": -0.25, "Vzz_1e21_V_per_m2": -1.53, "asymmetry": 0.02, "Vzz_axis": "at right angles to c", "contact_hyperfine_field_T": null, "spin_moment_in_atomic_sphere_μB": 2.26}, "Fe3": {"isomer_shift_mm_per_s": 0.16, "quadrupole_splitting_mm_per_s": -0.51, "Vzz_1e21_V_per_m2": -3.07, "asymmetry": 0.08, "Vzz_axis": "at right angles to c", "contact_hyperfine_field_T": null, "spin_moment_in_atomic_sphere_μB": 1.99}}, "mean_isomer_shift_mm_per_s": 0.18}, "structure": {"cell": {"a": 4.146, "c": 10.55}, "sites": [["Ac", "2g", 0, 0.5, 0.2507], ["Fe", "1a", 0, 0, 0], ["Fe", "1b", 0.5, 0.5, 0], ["Fe", "1c", 0.5, 0.5, 0.5], ["Co", "1d", 0, 0, 0.5], ["Si", "2g", 0, 0.5, 0.5994], ["Si", "2g", 0, 0.5, 0.8943]], "relaxed_in": "r²SCAN", "starting_structure": "a guess, made by putting other elements into another crystal's structure, and relaxing or resizing it with learned potentials"}, "ground_state": {"method": "r²SCAN", "program": "dft", "energy_above_hull_meV_per_atom": 42, "magnetic_order": "antiferromagnetic"}, "notes_on_the_results": {"notes": ["At Fe1 the calculation gives a contact hyperfine field of −6.0 T.", "At Fe2 the calculation gives a contact hyperfine field of −4.7 T.", "At Fe3 the calculation gives a contact hyperfine field of −4.8 T.", "By Löwdin's projections, Fe1's d orbitals hold 6.81 electrons, and dxy + dx²−y² − (dxz + dyz)/2 − dz² is 0.00, with z along the axis of Vzz; Fe2's d orbitals hold 6.82 electrons, and dxy + dx²−y² − (dxz + dyz)/2 − dz² is 0.00, with z along the axis of Vzz; Fe3's d orbitals hold 6.89 electrons, and dxy + dx²−y² − (dxz + dyz)/2 − dz² is −0.08, with z along the axis of Vzz. These counts move charge from anions to cations, so they compare only between sites with like neighbours, and to about 0.03 electron. A positive imbalance makes Vzz more positive, but uneven p orbitals, which aren't counted, often outweigh it.", "The remaining notes are on the crystal's structure and ground state.", "In its magnetic order, a distortion strains the crystal by up to 0.5%, which is averaged out in the structure that is given."]}, "run_times": {"this_property": ["r²SCAN single point with electric field gradients, 2 runs (20 atoms, spin-polarised): 91 s (280 k-points) and 3.2 min (540 k-points) on 16 vCPUs (Intel Xeon).", "r²SCAN single point (20 atoms, 288 k-points, spin-polarised): 2.6 min on 16 vCPUs (Intel Xeon).", "Together these used 2.0 vCPU-hours."]}}